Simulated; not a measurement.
{"formula": "Cr2O3", "space_group": "R-3", "property": "magnetic ground state among collinear orders", "method": {"name": "r²SCAN+U (U = 1 eV on Cr)", "program": "dft", "known_error": "On oxides and halides with a U in our tests, it told rightly whether a magnet has a net moment or is an antiferromagnet in 158 of 184, missed measured ordered moments by 0.3 μB on average, and gave an order to 10 of 11 that really have none. Its competing phases and elements may have used any of our builds. Put on one zero, their energies agreed within 0.13 meV per atom in nine of ten, but about one magnetic run in fifty ended in another state."}, "notes": ["The moments are spins alone, and a site's is that within a sphere whose radius is about 0.4 of its atom's shortest bond.", "A label such as Cr1 counts that element's sites, in the structure's order.", "In our tests on oxides, the gap in r²SCAN with a U missed measured ones by 0.5 eV on average, and was about as often too wide as too narrow."], "caution": "Some of these results are doubtful; see the notes after them.", "values": {"magnetic_order": "ferrimagnetic", "kind_of_order_is_decided_in_this_method": true, "net_moment_μB_per_formula_unit": 0.0, "site_moments_μB": {"Cr1": 2.41, "Cr2": 2.43, "Cr3": -2.39}, "list_of_orders": [{"order": "the ground state's order (spins opposed in all of the Cr1–Cr3 pairs at 2.64 Å, all of the Cr2–Cr3 pairs at 2.94 Å and none of the Cr1–Cr2 pairs at 3.75 Å)", "energy_meV_per_magnetic_atom": -43}, {"order": "spins opposed in all of the Cr1–Cr3 pairs at 2.64 Å, 2/3 of the Cr2–Cr3 pairs at 2.94 Å and 1/3 of the Cr1–Cr2 pairs at 3.75 Å", "energy_meV_per_magnetic_atom": -41}, {"order": "spins opposed in all of the Cr1–Cr3 pairs at 2.64 Å, half of the Cr2–Cr3 pairs at 2.94 Å and half of the Cr1–Cr2 pairs at 3.75 Å", "energy_meV_per_magnetic_atom": -40}, {"order": "parallel spins", "energy_meV_per_magnetic_atom": 0}]}, "structure": {"cell": {"a": 5.036, "c": 14.053}, "sites": [["Cr", "3a", 0, 0, 0], ["Cr", "3b", 0, 0, 0.5], ["Cr", "6c", 0, 0, 0.1845], ["O", "18f", 0.014, 0.3102, 0.0925]], "relaxed_in": "r²SCAN+U (U = 1 eV on Cr)", "starting_structure": "a calculated one from the Materials Project"}, "ground_state": {"method": "r²SCAN+U", "program": "dft", "energy_above_hull_meV_per_atom": 71}, "notes_on_the_results": {"notes": ["By their coarse meshes of k-points, the list's energies can be several meV off.", "The crystal lies 71 meV per atom above another structure of this formula, a measured one (COD 9015000) in space group R-3c.", "Its opposed Cr moments are equal, as in an antiferromagnet, and it counts as ferrimagnetic only because no symmetry relates their sites. Spins are opposed in all of the Cr1–Cr3 pairs at 2.59 Å and in all of the Cr2–Cr3 pairs at 2.92 Å.", "This is the lowest state found from 14 collinear starts. The list's distances and energies, per Cr, are from rougher runs with fewer k-points, on the structure relaxed from parallel spins. With the two compared states relaxed and with the full k-points, this state lies 53 meV per Cr below parallel spins. The list leaves out further states, from −37 up.", "By our own fit to the orders' energies, the couplings compete. So a non-collinear order, which this search leaves out, may be lower."]}}